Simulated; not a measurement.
{"material": "Pt₂Te₃ on AlGaN₂(0001)", "family": "contacts to nitride semiconductors", "design": {"semiconductor": "AlGaN2", "face": "(0001)", "contact": "Pt2Te3"}, "name": "Pt₂Te₃ on AlGaN₂(0001)", "semiconductor": "AlGaN2", "semiconductor_face": "(0001)", "contact": "Pt2Te3", "contact_structure": "relaxed from COD 8104023", "contact_space_group": "R-3m", "spin": "none, so any magnetic order is left out", "terminating_element": null, "segregated_element": null, "method": "Periodic cells of alternating semiconductor and contact, each with two interfaces and its own orientation of the contact, which takes the strain. The learned potential PET-MAD chose each cell's endings and arrangement. Our DFT code then relaxed all but the semiconductor's middle in r²SCAN (PAW, 480 eV). A barrier joins r²SCAN's Fermi level to the bulk's HSE06 band edges through the electrostatic potential in that middle, with spin–orbit coupling in the valence edge. It is the named face's, and the interface energy is the mean of that face's and the opposite one's. The interface energy is against the bulk semiconductor and the strained contact, whose strain energy is the learned potential's, at the chemical potentials given, which are in the middle of any range that is left free, and against the pure element for any added atoms. That with no reservoir has each cell at the potentials that favour it least, of those that the two crystals allow with the difference between the two mixed elements held as given. A relaxation has settled once its forces are under 0.12 eV/Å and the next step promises under 0.03 eV, or once they are under 0.35 eV/Å and two steps have gained under 0.03 eV.", "check_against_measurements": {"summary": "This method failed its comparison with measurements on such contacts. Against published electron barriers of 13 contacts on GaN and AlN, it was 1.16 eV off (root mean square), though studies of n-type and p-type layers differ by more than that among themselves. Within one study, the difference between two contacts was 1.00 eV off, which is worse than the 0.42 eV of predicting none. AlGaN₂, BN, most compounds and interface energies are unchecked. That comparison came before the search was made to favour stoichiometric faces, and a rerun of most of its cases was still worse than predicting none. The calculated gaps of GaN and AlN are 3.15 and 5.61 eV, against a measured 3.43 (Liu et al., MRS Proceedings) and 6.02 (Physical Review B 82, 075208, 2010). So these values are this method's, and aren't known to be a real contact's.", "properties": {}}, "notes": ["across this face the ordered alloy is a stack of pure planes, and each face is tried with only three of its four endings, so which parent compound's layer the contact meets, and a surplus of up to a plane, needn't be a preference", "on this polar face the barrier is rough, as the potential's slope in the semiconductor's middle is followed in a straight line to the face", "every interface is clean and at 0 K; the search lets the outer 3 to 4 Å of each crystal mix, which for a reactive metal can take up most or all of the contact, as that may be only 11 Å thick", "the search is short and can miss the lowest arrangement, and the barriers have no image lowering or band bending", "the k-mesh is shifted to leave out the zone's centre, so states at a band's very edge aren't sampled; a negative barrier means that the Fermi level lies in the band, and its size is rough", "VASP supplied the band edges' small steps from the k-mesh to the true extrema, and the spin–orbit shift", "the two mixed elements' chemical potentials differ as the energies of formation of AlN and GaN do, or as nearly as the contact allows", "in choosing the cells, any more or less N than a stoichiometric face has was priced at whichever end of the semiconductor's range of chemical potentials favours it least", "AlGaN₂ is an ordered crystal, which stands for the alloy with equal parts", "the search could add or remove outer atoms, so the element that meets the contact needn't be the one that usually ends this face"], "electron_barrier_eV": 1.08, "hole_barrier_eV": 3.1, "hse06_band_gap_eV": 4.18, "interface_energy_J_per_m2": 1.99, "interface_energy_with_no_reservoir_J_per_m2": 2.08, "values_are": "means over the cells", "cells_without_a_result": 0, "barrier_standard_error_eV": 0.19, "barrier_standard_error_is": "from the 0.27 eV by which such a contact's cells usually scatter", "chemical_potentials_against_the_elements_eV": {"Al": -2.6, "Ga": -0.65, "N": -0.65, "Pt": -0.53, "Te": -0.35}, "cells": [{"contact_face": "(0001)", "contact_strains_percent": [3.5, 3.5], "area_angstrom2": 60.0, "formula": "Al28Ga36N63Pt16Te24", "electron_barrier_eV": 1.13, "hole_barrier_eV": 3.05, "interface_energy_J_per_m2": 1.96, "rough_electron_barrier_at_the_opposite_face_eV": 2.97, "k_mesh": [4, 4, 1], "largest_force_eV_per_angstrom": 0.081, "relaxation_settled": true, "thickest_mixed_layer_angstrom": 0.0, "contact_atoms": 40, "contact_atoms_over_3.6_angstrom_from_the_semiconductors": 30, "structure_from_the_learned_potential": {"lattice_angstrom": [[-1.573, 8.172, 0.0], [-6.291, -5.448, 0.0], [1.74, 2.866, 40.503]], "species": ["Te", "Te", "Te", "Te", "Pt", "Pt", "Pt", "Pt", "Te", "Te", "Te", "Te", "Ga", "N", "N", "N", "N", "N", "N", "N", "Ga", "Ga", "Ga", "Ga", "Ga", "Ga", "Ga", "N", "N", "N", "N", "N", "N", "N", "Al", "Al", "Al", "Al", "Al", "Al", "Al", "N", "N", "N", "N", "N", "N", "N", "Ga", "Ga", "Ga", "Ga", "Ga", "Ga", "Ga", "N", "N", "N", "N", "N", "N", "N", "Al", "Al", "Al", "Al", "Al", "Al", "Al", "N", "N", "N", "N", "N", "N", "N", "Ga", "Ga", "Ga", "Ga", "Ga", "Ga", "Ga", "N", "N", "N", "N", "N", "N", "N", "Al", "Al", "Al", "Al", "Al", "Al", "Al", "N", "N", "N", "N", "N", "N", "N", "Ga", "Ga", "Ga", "Ga", "Ga", "Ga", "Ga", "N", "N", "N", "N", "N", "N", "N", "Al", "Al", "Al", "Al", "Al", "Al", "Al", "N", "N", "N", "N", "N", "N", "Ga", "Ga", "N", "Ga", "Ga", "Ga", "Ga", "Ga", "Te", "Te", "Te", "Te", "Pt", "Pt", "Pt", "Pt", "Te", "Te", "Te", "Te", "Te", "Te", "Te", "Te", "Pt", "Pt", "Pt", "Pt", "Pt", "Pt", "Pt", "Pt", "Te", "Te", "Te", "Te"], "cartesian_positions_angstrom": [[-6.29, -3.631, -15.709], [-3.159, -0.894, -15.571], [-7.063, 0.459, -15.575], [-3.938, 3.159, -15.572], [-1.536, 3.638, -14.339], [-0.81, -0.42, -14.336], [-3.947, -3.213, -14.337], [-4.722, 0.907, -14.182], [-2.2, 1.474, -12.99], [-5.491, -1.554, -12.991], [-6.464, 2.806, -12.988], [-3.146, 5.446, -12.867], [-4.719, 0.907, -11.583], [-3.148, 5.446, -10.683], [-3.273, 0.063, -10.457], [-4.714, 2.582, -10.456], [-6.175, 0.075, -10.456], [-0.002, -0.0, -10.489], [-4.723, -2.728, -10.489], [-1.572, 2.72, -10.491], [-1.615, -0.845, -10.001], [-1.499, 4.541, -10.001], [-4.756, 4.472, -10.0], [-6.293, -3.634, -9.92], [-3.062, 1.871, -9.716], [-4.714, -1.012, -9.715], [-6.384, 1.86, -9.715], [-1.599, -0.914, -7.968], [-4.701, 4.52, -7.967], [-1.564, 4.563, -7.968], [-6.292, -3.633, -7.884], [-3.132, 1.819, -7.8], [-6.302, 1.826, -7.799], [-4.722, -0.924, -7.799], [-1.546, 2.749, -7.326], [-4.71, -2.761, -7.327], [-3.145, 5.447, -7.386], [-0.036, 0.01, -7.327], [-3.139, -0.011, -7.3], [-6.304, -0.001, -7.3], [-4.713, 2.734, -7.3], [-4.71, -2.739, -5.424], [-6.297, -0.003, -5.409], [-3.141, -0.003, -5.409], [-4.718, 2.73, -5.409], [-0.019, -0.001, -5.424], [-1.565, 2.74, -5.424], [-3.147, 5.448, -5.464], [-6.292, -3.632, -4.764], [-1.581, 4.547, -4.76], [-4.72, -0.916, -4.767], [-6.298, 1.821, -4.767], [-1.576, -0.918, -4.76], [-3.138, 1.82, -4.767], [-4.71, 4.543, -4.761], [-6.291, -3.632, -2.798], [-1.573, 4.54, -2.798], [-4.718, -0.908, -2.798], [-6.291, 1.816, -2.798], [-1.573, -0.908, -2.798], [-3.145, 1.816, -2.798], [-4.718, 4.54, -2.798], [-4.718, -2.724, -2.226], [-6.291, 0.0, -2.226], [-3.145, 0.0, -2.226], [-4.718, 2.724, -2.226], [0.0, 0.0, -2.226], [-1.573, 2.724, -2.226], [-3.145, 5.448, -2.226], [-4.718, -2.724, -0.334], [-6.291, 0.0, -0.334], [-3.145, 0.0, -0.334], [-4.718, 2.724, -0.334], [0.0, 0.0, -0.334], [-1.573, 2.724, -0.334], [-3.145, 5.448, -0.334], [-6.291, -3.632, 0.334], [-1.573, 4.54, 0.334], [-4.718, -0.908, 0.334], [-6.291, 1.816, 0.334], [-1.573, -0.908, 0.334], [-3.145, 1.816, 0.334], [-4.718, 4.54, 0.334], [-6.291, -3.632, 2.3], [-1.573, 4.54, 2.3], [-4.718, -0.908, 2.3], [-6.291, 1.816, 2.3], [-1.573, -0.908, 2.3], [-3.145, 1.816, 2.3], [-4.718, 4.54, 2.3], [-4.718, -2.724, 2.872], [-6.291, 0.0, 2.872], [-3.145, 0.0, 2.872], [-4.718, 2.724, 2.872], [0.0, 0.0, 2.872], [-1.573, 2.724, 2.872], [-3.145, 5.448, 2.872], [-4.714, -2.719, 4.77], [-6.292, -0.004, 4.773], [-3.152, 0.006, 4.782], [-4.716, 2.729, 4.775], [-0.002, -0.001, 4.788], [-1.578, 2.725, 4.778], [-3.148, 5.444, 4.785], [-6.286, -3.619, 5.404], [-1.568, 4.54, 5.42], [-4.723, -0.91, 5.424], [-6.28, 1.809, 5.406], [-1.585, -0.91, 5.407], [-3.149, 1.822, 5.425], [-4.727, 4.54, 5.425], [-4.728, -0.909, 7.406], [-6.27, 1.807, 7.384], [-1.56, 4.533, 7.414], [-3.152, 1.825, 7.423], [-4.731, 4.544, 7.416], [-6.277, -3.615, 7.379], [-1.592, -0.916, 7.416], [-7.844, 2.732, 7.835], [-1.56, 2.71, 7.94], [-3.143, 5.418, 7.913], [-3.181, 0.007, 7.938], [-4.721, -2.706, 7.988], [-4.729, 2.739, 7.969], [-6.281, 0.006, 7.97], [-7.851, 2.725, 9.704], [-1.547, 2.683, 9.869], [-3.176, -0.001, 9.881], [-3.118, 5.419, 9.854], [-4.728, -2.688, 9.924], [-6.274, 0.022, 9.895], [-1.557, -0.899, 10.154], [-6.262, -3.693, 10.507], [-4.737, 2.769, 9.912], [-3.152, 1.834, 10.49], [-1.537, 4.507, 10.47], [-6.327, 1.837, 10.535], [-4.717, 4.597, 10.587], [-4.733, -0.881, 10.734], [-7.466, 2.85, 12.77], [-1.023, 4.089, 13.091], [-3.557, 1.654, 13.117], [-4.646, 5.589, 13.163], [-4.888, -0.543, 13.204], [-1.425, 1.914, 14.651], [-2.253, 5.982, 14.479], [-5.352, 3.3, 14.455], [-6.04, 0.838, 15.451], [-1.877, -0.323, 15.947], [-5.445, -3.331, 15.942], [-3.17, 3.796, 15.974], [-7.735, 2.903, 18.377], [-4.536, 5.561, 18.451], [-6.912, -1.209, 18.433], [-3.782, 1.534, 18.43], [-2.194, 6.027, 19.586], [-5.34, 3.313, 19.598], [-1.422, 1.969, 19.571], [-4.561, -0.762, 19.565], [-5.344, -3.036, 20.979], [-2.2, -0.316, 20.973], [-6.134, 1.04, 20.983], [-2.969, 3.751, 21.021], [-7.698, 2.861, 22.092], [-4.561, 5.602, 22.122], [-6.909, -1.231, 22.136], [-3.777, 1.488, 22.128]]}, "structure_relaxed_in_r2scan": {"lattice_angstrom": [[-1.573, 8.172, 0.0], [-6.291, -5.448, 0.0], [1.626, 2.751, 40.518]], "species": ["Te", "Te", "Te", "Te", "Pt", "Pt", "Pt", "Pt", "Te", "Te", "Te", "Te", "Ga", "N", "N", "N", "N", "N", "N", "N", "Ga", "Ga", "Ga", "Ga", "Ga", "Ga", "Ga", "N", "N", "N", "N", "N", "N", "N", "Al", "Al", "Al", "Al", "Al", "Al", "Al", "N", "N", "N", "N", "N", "N", "N", "Ga", "Ga", "Ga", "Ga", "Ga", "Ga", "Ga", "N", "N", "N", "N", "N", "N", "N", "Al", "Al", "Al", "Al", "Al", "Al", "Al", "N", "N", "N", "N", "N", "N", "N", "Ga", "Ga", "Ga", "Ga", "Ga", "Ga", "Ga", "N", "N", "N", "N", "N", "N", "N", "Al", "Al", "Al", "Al", "Al", "Al", "Al", "N", "N", "N", "N", "N", "N", "N", "Ga", "Ga", "Ga", "Ga", "Ga", "Ga", "Ga", "N", "N", "N", "N", "N", "N", "N", "Al", "Al", "Al", "Al", "Al", "Al", "Al", "N", "N", "N", "N", "N", "N", "Ga", "Ga", "N", "Ga", "Ga", "Ga", "Ga", "Ga", "Te", "Te", "Te", "Te", "Pt", "Pt", "Pt", "Pt", "Te", "Te", "Te", "Te", "Te", "Te", "Te", "Te", "Pt", "Pt", "Pt", "Pt", "Pt", "Pt", "Pt", "Pt", "Te", "Te", "Te", "Te"], "cartesian_positions_angstrom": [[-6.265, -3.65, -15.703], [-3.147, -0.903, -15.567], [-7.039, 0.445, -15.564], [-3.91, 3.163, -15.594], [-1.513, 3.618, -14.336], [-0.788, -0.44, -14.352], [-3.925, -3.226, -14.337], [-4.698, 0.904, -14.146], [-2.18, 1.442, -13.01], [-5.474, -1.582, -12.977], [-6.444, 2.79, -13.014], [-3.13, 5.429, -12.859], [-4.716, 0.904, -11.574], [-3.148, 5.444, -10.676], [-3.271, 0.065, -10.456], [-4.716, 2.582, -10.459], [-6.173, 0.073, -10.459], [-0.012, 0.002, -10.464], [-4.721, -2.731, -10.473], [-1.569, 2.73, -10.469], [-1.62, -0.853, -9.994], [-1.503, 4.55, -9.993], [-4.747, 4.47, -9.996], [-6.296, -3.634, -9.908], [-3.06, 1.872, -9.714], [-4.715, -1.01, -9.711], [-6.386, 1.862, -9.715], [-1.605, -0.915, -7.959], [-4.703, 4.518, -7.962], [-1.565, 4.567, -7.959], [-6.292, -3.632, -7.875], [-3.134, 1.82, -7.794], [-6.303, 1.825, -7.795], [-4.724, -0.923, -7.793], [-1.549, 2.751, -7.326], [-4.71, -2.761, -7.324], [-3.148, 5.447, -7.379], [-0.039, 0.008, -7.327], [-3.142, -0.01, -7.296], [-6.304, -0.0, -7.295], [-4.715, 2.733, -7.297], [-4.709, -2.74, -5.419], [-6.297, -0.002, -5.403], [-3.142, -0.004, -5.403], [-4.718, 2.729, -5.404], [-0.02, -0.002, -5.421], [-1.566, 2.74, -5.42], [-3.147, 5.447, -5.458], [-6.292, -3.633, -4.769], [-1.581, 4.546, -4.762], [-4.72, -0.917, -4.769], [-6.3, 1.821, -4.77], [-1.576, -0.918, -4.762], [-3.138, 1.82, -4.77], [-4.71, 4.542, -4.762], [-6.291, -3.632, -2.798], [-1.573, 4.54, -2.798], [-4.718, -0.908, -2.798], [-6.291, 1.816, -2.798], [-1.573, -0.908, -2.798], [-3.145, 1.816, -2.798], [-4.718, 4.54, -2.798], [-4.718, -2.724, -2.226], [-6.291, 0.0, -2.226], [-3.145, 0.0, -2.226], [-4.718, 2.724, -2.226], [0.0, 0.0, -2.226], [-1.573, 2.724, -2.226], [-3.145, 5.448, -2.226], [-4.718, -2.724, -0.334], [-6.291, 0.0, -0.334], [-3.145, 0.0, -0.334], [-4.718, 2.724, -0.334], [0.0, 0.0, -0.334], [-1.573, 2.724, -0.334], [-3.145, 5.448, -0.334], [-6.291, -3.632, 0.334], [-1.573, 4.54, 0.334], [-4.718, -0.908, 0.334], [-6.291, 1.816, 0.334], [-1.573, -0.908, 0.334], [-3.145, 1.816, 0.334], [-4.718, 4.54, 0.334], [-6.291, -3.632, 2.3], [-1.573, 4.54, 2.3], [-4.718, -0.908, 2.3], [-6.291, 1.816, 2.3], [-1.573, -0.908, 2.3], [-3.145, 1.816, 2.3], [-4.718, 4.54, 2.3], [-4.718, -2.724, 2.872], [-6.291, 0.0, 2.872], [-3.145, 0.0, 2.872], [-4.718, 2.724, 2.872], [0.0, 0.0, 2.872], [-1.573, 2.724, 2.872], [-3.145, 5.448, 2.872], [-4.703, -2.713, 4.77], [-6.286, -0.002, 4.772], [-3.148, 0.012, 4.773], [-4.707, 2.738, 4.773], [0.005, 0.006, 4.78], [-1.574, 2.733, 4.777], [-3.142, 5.449, 4.774], [-6.28, -3.609, 5.406], [-1.568, 4.549, 5.432], [-4.712, -0.902, 5.435], [-6.271, 1.816, 5.407], [-1.582, -0.906, 5.409], [-3.144, 1.823, 5.436], [-4.713, 4.55, 5.439], [-4.707, -0.894, 7.408], [-6.256, 1.822, 7.368], [-1.561, 4.555, 7.416], [-3.145, 1.831, 7.422], [-4.709, 4.564, 7.424], [-6.271, -3.595, 7.367], [-1.582, -0.9, 7.372], [-7.847, 2.739, 7.833], [-1.558, 2.728, 7.95], [-3.13, 5.471, 7.976], [-3.141, 0.007, 7.984], [-4.709, -2.696, 7.997], [-4.717, 2.754, 7.985], [-6.269, 0.019, 7.973], [-7.833, 2.74, 9.66], [-1.552, 2.706, 9.864], [-3.134, 0.005, 9.902], [-3.102, 5.484, 9.907], [-4.714, -2.677, 9.922], [-6.265, 0.032, 9.883], [-1.492, -0.83, 10.48], [-6.258, -3.687, 10.468], [-4.725, 2.791, 9.923], [-3.146, 1.837, 10.508], [-1.531, 4.53, 10.491], [-6.331, 1.858, 10.496], [-4.695, 4.626, 10.606], [-4.713, -0.862, 10.716], [-7.838, 2.762, 12.691], [-1.041, 4.045, 13.096], [-3.631, 1.621, 13.118], [-4.718, 5.461, 13.238], [-4.903, -0.603, 13.167], [-1.42, 1.772, 14.589], [-2.277, 5.888, 14.5], [-5.348, 3.18, 14.491], [-6.071, 0.799, 15.492], [-1.947, -0.428, 15.95], [-5.425, -3.473, 15.903], [-3.028, 3.679, 16.022], [-7.83, 2.784, 18.352], [-4.607, 5.452, 18.451], [-7.023, -1.325, 18.434], [-3.865, 1.444, 18.449], [-2.249, 5.947, 19.6], [-5.409, 3.224, 19.606], [-1.487, 1.869, 19.584], [-4.626, -0.858, 19.54], [-5.403, -3.107, 20.973], [-2.25, -0.381, 20.963], [-6.181, 0.975, 20.986], [-3.025, 3.686, 21.012], [-7.744, 2.795, 22.051], [-4.615, 5.542, 22.13], [-6.953, -1.288, 22.129], [-3.826, 1.414, 22.115]]}}, {"contact_face": "(0001)", "contact_strains_percent": [3.5, 3.5], "area_angstrom2": 60.0, "formula": "Al28Ga36N63Pt16Te24", "electron_barrier_eV": 1.03, "hole_barrier_eV": 3.15, "interface_energy_J_per_m2": 2.02, "rough_electron_barrier_at_the_opposite_face_eV": 3.2, "k_mesh": [4, 4, 1], "largest_force_eV_per_angstrom": 0.112, "relaxation_settled": true, "thickest_mixed_layer_angstrom": 0.0, "contact_atoms": 40, "contact_atoms_over_3.6_angstrom_from_the_semiconductors": 31, "structure_from_the_learned_potential": {"lattice_angstrom": [[-1.573, 8.172, 0.0], [-6.291, -5.448, 0.0], [3.08, 0.938, 40.543]], "species": ["Te", "Te", "Te", "Te", "Pt", "Pt", "Pt", "Pt", "Te", "Te", "Te", "Te", "Ga", "N", "N", "N", "N", "N", "N", "Ga", "Ga", "Ga", "Ga", "N", "Ga", "Ga", "Ga", "Al", "N", "N", "N", "N", "N", "N", "N", "Al", "Al", "Al", "Al", "Al", "Al", "N", "N", "N", "N", "N", "N", "N", "Ga", "Ga", "Ga", "Ga", "Ga", "Ga", "Ga", "N", "N", "N", "N", "N", "N", "N", "Al", "Al", "Al", "Al", "Al", "Al", "Al", "N", "N", "N", "N", "N", "N", "N", "Ga", "Ga", "Ga", "Ga", "Ga", "Ga", "Ga", "N", "N", "N", "N", "N", "N", "N", "Al", "Al", "Al", "Al", "Al", "Al", "Al", "N", "N", "N", "N", "N", "N", "N", "Ga", "Ga", "Ga", "Ga", "Ga", "Ga", "Ga", "N", "N", "N", "N", "N", "N", "N", "Al", "Al", "Al", "Al", "Al", "Al", "Al", "N", "N", "N", "N", "N", "N", "N", "Ga", "Ga", "Ga", "Ga", "Ga", "Ga", "Ga", "Te", "Te", "Te", "Te", "Pt", "Pt", "Pt", "Pt", "Te", "Te", "Te", "Te", "Te", "Te", "Te", "Te", "Pt", "Pt", "Pt", "Pt", "Pt", "Pt", "Pt", "Pt", "Te", "Te", "Te", "Te"], "cartesian_positions_angstrom": [[-5.432, -0.479, -15.68], [-8.645, -3.178, -15.679], [-6.227, 3.65, -15.606], [-9.385, 0.97, -15.68], [-4.672, 1.83, -14.359], [-7.822, -0.894, -14.449], [-5.453, 5.91, -14.343], [-8.594, 3.204, -14.368], [-6.289, -2.709, -13.065], [-3.104, 0.013, -12.907], [-3.843, 4.147, -13.051], [-6.998, 1.358, -13.077], [-6.299, 3.619, -11.499], [-4.715, -2.867, -10.399], [-7.751, 2.796, -10.384], [-4.845, 2.787, -10.399], [-3.155, 5.451, -10.535], [-6.282, 0.003, -10.529], [-1.578, 2.712, -10.53], [-4.752, -0.973, -10.013], [-1.503, -0.907, -10.008], [-3.186, 1.876, -10.011], [-1.571, 4.537, -9.993], [-3.145, -0.002, -10.717], [-4.617, 4.604, -9.701], [-6.404, -3.576, -9.698], [-6.288, 1.689, -9.694], [-3.145, -0.002, -7.385], [-3.166, 1.806, -7.968], [-1.569, -0.89, -7.968], [-4.701, -0.924, -7.969], [-1.573, 4.54, -7.91], [-4.696, 4.545, -7.786], [-6.308, -3.617, -7.783], [-6.294, 1.792, -7.782], [-1.613, 2.742, -7.327], [-3.109, 5.472, -7.326], [-6.286, -0.046, -7.326], [-4.709, 2.709, -7.303], [-0.015, -0.002, -7.306], [-4.711, -2.712, -7.305], [-4.716, -2.717, -5.409], [-6.283, -0.02, -5.421], [-3.146, 0.0, -5.462], [-4.713, 2.718, -5.408], [-0.009, -0.002, -5.409], [-1.594, 2.726, -5.422], [-3.134, 5.464, -5.422], [-6.298, -3.626, -4.771], [-1.573, 4.539, -4.762], [-4.709, -0.905, -4.761], [-6.293, 1.807, -4.771], [-1.58, -0.901, -4.762], [-3.148, 1.806, -4.761], [-4.71, 4.542, -4.77], [-6.291, -3.632, -2.798], [-1.573, 4.54, -2.798], [-4.718, -0.908, -2.798], [-6.291, 1.816, -2.798], [-1.573, -0.908, -2.798], [-3.145, 1.816, -2.798], [-4.718, 4.54, -2.798], [-4.718, -2.724, -2.226], [-6.291, 0.0, -2.226], [-3.145, 0.0, -2.226], [-4.718, 2.724, -2.226], [0.0, 0.0, -2.226], [-1.573, 2.724, -2.226], [-3.145, 5.448, -2.226], [-4.718, -2.724, -0.334], [-6.291, 0.0, -0.334], [-3.145, 0.0, -0.334], [-4.718, 2.724, -0.334], [0.0, 0.0, -0.334], [-1.573, 2.724, -0.334], [-3.145, 5.448, -0.334], [-6.291, -3.632, 0.334], [-1.573, 4.54, 0.334], [-4.718, -0.908, 0.334], [-6.291, 1.816, 0.334], [-1.573, -0.908, 0.334], [-3.145, 1.816, 0.334], [-4.718, 4.54, 0.334], [-6.291, -3.632, 2.3], [-1.573, 4.54, 2.3], [-4.718, -0.908, 2.3], [-6.291, 1.816, 2.3], [-1.573, -0.908, 2.3], [-3.145, 1.816, 2.3], [-4.718, 4.54, 2.3], [-4.718, -2.724, 2.872], [-6.291, 0.0, 2.872], [-3.145, 0.0, 2.872], [-4.718, 2.724, 2.872], [0.0, 0.0, 2.872], [-1.573, 2.724, 2.872], [-3.145, 5.448, 2.872], [-4.723, -2.724, 4.777], [-6.29, 0.002, 4.775], [-3.146, 0.004, 4.78], [-4.722, 2.726, 4.776], [-0.0, -0.002, 4.773], [-1.573, 2.724, 4.779], [-3.144, 5.447, 4.78], [-6.293, -3.64, 5.421], [-1.566, 4.54, 5.42], [-4.72, -0.907, 5.417], [-6.293, 1.817, 5.423], [-1.57, -0.906, 5.417], [-3.15, 1.825, 5.419], [-4.722, 4.542, 5.416], [-6.293, 1.816, 7.403], [-6.296, -3.653, 7.406], [-4.725, 4.547, 7.4], [-1.553, 4.539, 7.408], [-3.154, 1.837, 7.409], [-1.571, -0.909, 7.403], [-4.714, -0.908, 7.402], [-3.144, 0.013, 7.916], [-3.138, 5.442, 7.914], [-6.272, 0.012, 7.962], [-4.735, -2.727, 7.932], [-7.86, 2.704, 7.975], [-1.562, 2.72, 7.94], [-4.741, 2.738, 7.955], [-6.245, 0.014, 9.886], [-3.122, 5.424, 9.824], [-7.87, 2.668, 9.907], [-4.768, -2.733, 9.85], [-1.551, 2.717, 9.872], [-3.138, 0.049, 9.827], [-4.767, 2.769, 9.878], [-4.676, -0.909, 10.498], [-1.612, -0.937, 10.484], [-1.536, 4.539, 10.456], [-3.168, 1.873, 10.431], [-6.308, -3.684, 10.548], [-4.732, 4.596, 10.475], [-6.282, 1.808, 10.7], [-3.162, -1.745, 12.714], [-1.045, 4.816, 13.087], [-3.639, 2.406, 13.053], [-6.231, -4.445, 13.184], [-6.071, 1.599, 13.178], [-2.362, 0.564, 14.468], [-5.59, -2.191, 14.479], [-3.21, 4.621, 14.591], [-4.881, 0.232, 15.444], [-2.701, 6.864, 15.916], [-5.496, 4.478, 15.921], [-1.607, 2.762, 15.96], [-3.135, -1.798, 18.348], [-6.335, -4.47, 18.42], [-3.925, 2.317, 18.402], [-7.079, -0.422, 18.402], [-3.155, 4.589, 19.543], [-6.31, 1.871, 19.533], [-2.386, 0.52, 19.567], [-5.533, -2.213, 19.566], [-4.747, 0.06, 20.957], [-1.611, 2.797, 20.989], [-5.525, 4.138, 20.948], [-2.374, 6.869, 20.947], [-3.162, -1.754, 22.048], [-6.305, -4.482, 22.106], [-3.959, 2.332, 22.105], [-7.108, -0.395, 22.104]]}, "structure_relaxed_in_r2scan": {"lattice_angstrom": [[-1.573, 8.172, 0.0], [-6.291, -5.448, 0.0], [3.094, 1.022, 40.601]], "species": ["Te", "Te", "Te", "Te", "Pt", "Pt", "Pt", "Pt", "Te", "Te", "Te", "Te", "Ga", "N", "N", "N", "N", "N", "N", "Ga", "Ga", "Ga", "Ga", "N", "Ga", "Ga", "Ga", "Al", "N", "N", "N", "N", "N", "N", "N", "Al", "Al", "Al", "Al", "Al", "Al", "N", "N", "N", "N", "N", "N", "N", "Ga", "Ga", "Ga", "Ga", "Ga", "Ga", "Ga", "N", "N", "N", "N", "N", "N", "N", "Al", "Al", "Al", "Al", "Al", "Al", "Al", "N", "N", "N", "N", "N", "N", "N", "Ga", "Ga", "Ga", "Ga", "Ga", "Ga", "Ga", "N", "N", "N", "N", "N", "N", "N", "Al", "Al", "Al", "Al", "Al", "Al", "Al", "N", "N", "N", "N", "N", "N", "N", "Ga", "Ga", "Ga", "Ga", "Ga", "Ga", "Ga", "N", "N", "N", "N", "N", "N", "N", "Al", "Al", "Al", "Al", "Al", "Al", "Al", "N", "N", "N", "N", "N", "N", "N", "Ga", "Ga", "Ga", "Ga", "Ga", "Ga", "Ga", "Te", "Te", "Te", "Te", "Pt", "Pt", "Pt", "Pt", "Te", "Te", "Te", "Te", "Te", "Te", "Te", "Te", "Pt", "Pt", "Pt", "Pt", "Pt", "Pt", "Pt", "Pt", "Te", "Te", "Te", "Te"], "cartesian_positions_angstrom": [[-5.411, -0.458, -15.712], [-8.624, -3.171, -15.718], [-6.21, 3.655, -15.677], [-9.411, 0.977, -15.714], [-4.651, 1.843, -14.405], [-7.817, -0.873, -14.458], [-5.458, 5.92, -14.389], [-8.584, 3.205, -14.422], [-6.289, -2.71, -13.13], [-3.1, 0.024, -12.884], [-3.858, 4.167, -13.1], [-6.977, 1.376, -13.143], [-6.296, 3.627, -11.447], [-4.714, -2.864, -10.387], [-7.748, 2.797, -10.381], [-4.839, 2.791, -10.39], [-3.145, 5.46, -10.522], [-6.276, -0.007, -10.516], [-1.587, 2.719, -10.515], [-4.743, -0.967, -10.002], [-1.507, -0.901, -9.999], [-3.184, 1.871, -9.995], [-1.569, 4.541, -9.979], [-3.141, 0.003, -10.705], [-4.604, 4.612, -9.693], [-6.414, -3.569, -9.693], [-6.285, 1.68, -9.693], [-3.146, -0.002, -7.376], [-3.169, 1.807, -7.961], [-1.568, -0.886, -7.964], [-4.699, -0.925, -7.964], [-1.574, 4.541, -7.906], [-4.696, 4.546, -7.781], [-6.308, -3.616, -7.78], [-6.295, 1.793, -7.78], [-1.614, 2.741, -7.323], [-3.111, 5.475, -7.321], [-6.285, -0.044, -7.324], [-4.712, 2.711, -7.298], [-0.014, 0.0, -7.301], [-4.711, -2.712, -7.3], [-4.716, -2.718, -5.405], [-6.282, -0.02, -5.42], [-3.145, -0.0, -5.457], [-4.714, 2.719, -5.404], [-0.007, -0.002, -5.406], [-1.594, 2.726, -5.419], [-3.133, 5.465, -5.418], [-6.299, -3.626, -4.773], [-1.573, 4.54, -4.765], [-4.708, -0.906, -4.762], [-6.293, 1.806, -4.773], [-1.58, -0.9, -4.762], [-3.149, 1.806, -4.762], [-4.709, 4.543, -4.772], [-6.291, -3.632, -2.798], [-1.573, 4.54, -2.798], [-4.718, -0.908, -2.798], [-6.291, 1.816, -2.798], [-1.573, -0.908, -2.798], [-3.145, 1.816, -2.798], [-4.718, 4.54, -2.798], [-4.718, -2.724, -2.226], [-6.291, 0.0, -2.226], [-3.145, 0.0, -2.226], [-4.718, 2.724, -2.226], [0.0, 0.0, -2.226], [-1.573, 2.724, -2.226], [-3.145, 5.448, -2.226], [-4.718, -2.724, -0.334], [-6.291, 0.0, -0.334], [-3.145, 0.0, -0.334], [-4.718, 2.724, -0.334], [0.0, 0.0, -0.334], [-1.573, 2.724, -0.334], [-3.145, 5.448, -0.334], [-6.291, -3.632, 0.334], [-1.573, 4.54, 0.334], [-4.718, -0.908, 0.334], [-6.291, 1.816, 0.334], [-1.573, -0.908, 0.334], [-3.145, 1.816, 0.334], [-4.718, 4.54, 0.334], [-6.291, -3.632, 2.3], [-1.573, 4.54, 2.3], [-4.718, -0.908, 2.3], [-6.291, 1.816, 2.3], [-1.573, -0.908, 2.3], [-3.145, 1.816, 2.3], [-4.718, 4.54, 2.3], [-4.718, -2.724, 2.872], [-6.291, 0.0, 2.872], [-3.145, 0.0, 2.872], [-4.718, 2.724, 2.872], [0.0, 0.0, 2.872], [-1.573, 2.724, 2.872], [-3.145, 5.448, 2.872], [-4.722, -2.726, 4.776], [-6.288, -0.001, 4.774], [-3.145, 0.001, 4.779], [-4.721, 2.724, 4.775], [-0.0, -0.005, 4.772], [-1.571, 2.72, 4.777], [-3.144, 5.445, 4.779], [-6.292, -3.642, 5.425], [-1.566, 4.536, 5.419], [-4.717, -0.911, 5.422], [-6.293, 1.814, 5.423], [-1.571, -0.908, 5.422], [-3.149, 1.82, 5.423], [-4.722, 4.54, 5.42], [-6.294, 1.812, 7.394], [-6.294, -3.656, 7.402], [-4.727, 4.545, 7.396], [-1.556, 4.531, 7.395], [-3.153, 1.828, 7.403], [-1.573, -0.914, 7.399], [-4.712, -0.914, 7.398], [-3.143, 0.008, 7.94], [-3.137, 5.435, 7.927], [-6.275, 0.005, 7.96], [-4.736, -2.731, 7.954], [-7.862, 2.699, 7.986], [-1.562, 2.714, 7.951], [-4.74, 2.734, 7.96], [-6.248, 0.006, 9.862], [-3.114, 5.412, 9.824], [-7.871, 2.66, 9.903], [-4.77, -2.737, 9.868], [-1.546, 2.706, 9.87], [-3.138, 0.044, 9.848], [-4.759, 2.765, 9.865], [-4.686, -0.906, 10.521], [-1.605, -0.951, 10.519], [-1.526, 4.529, 10.47], [-3.164, 1.873, 10.459], [-6.308, -3.7, 10.573], [-4.728, 4.589, 10.494], [-6.273, 1.798, 10.679], [-3.112, -1.771, 12.715], [-1.032, 4.825, 13.088], [-3.618, 2.386, 13.065], [-6.218, -4.443, 13.226], [-6.048, 1.6, 13.124], [-2.382, 0.546, 14.474], [-5.609, -2.17, 14.477], [-3.238, 4.674, 14.556], [-4.876, 0.207, 15.495], [-2.699, 6.875, 15.93], [-5.526, 4.481, 15.884], [-1.665, 2.768, 15.983], [-3.11, -1.751, 18.323], [-6.329, -4.42, 18.424], [-3.904, 2.373, 18.408], [-7.06, -0.405, 18.42], [-3.153, 4.626, 19.558], [-6.308, 1.898, 19.511], [-2.396, 0.542, 19.572], [-5.527, -2.19, 19.585], [-4.76, 0.066, 20.96], [-1.619, 2.804, 20.976], [-5.533, 4.14, 20.945], [-2.384, 6.874, 20.941], [-3.187, -1.759, 22.007], [-6.315, -4.489, 22.112], [-3.978, 2.325, 22.096], [-7.122, -0.385, 22.101]]}}], "notes_on_the_results": {"notes": ["the search could add or remove atoms at the chemical potentials given, as if from a reservoir, and the interface energy includes what that gained; had the two crystals been their only source, with pure elements left over or the alloy's proportions shifted, the same cells would give 2.08 J/m², or less if those elements reacted in turn"]}, "run_times": ["structure search with the learned potential PET-MAD, 2 runs (167 atoms): 605 to 643 s each on 16 vCPUs (Intel Xeon).", "r²SCAN relaxation in our DFT code, 2 runs (167 atoms): 248 to 427 s each on 16 vCPUs (AMD EPYC, Intel Xeon).", "r²SCAN single point in our DFT code (167 atoms): 562 s on 16 vCPUs (AMD EPYC).", "r²SCAN single point in our DFT code (167 atoms): 213 s on 16 vCPUs (AMD EPYC)."]}